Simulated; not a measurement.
{"fragment": "RuH", "formula": "RuH", "face": "Ru(0001)", "about": "Part of a network of reactions for the thermal atomic layer deposition of Ru on itself. The slab was cut from the crystal at rev-vdW-DF2's lattice (a = 2.711, c = 4.276 Å), and is 6.4 Å thick, with its lowest 50% of atoms held. In rev-vdW-DF2's tests of this slab with Cl, CO and an adatom, a finer k-mesh than the energies' moved an energy of adsorption by up to 0.01 eV (0.5%), a wider cell (where the site was the same) by 0.01 eV (0.6%), and more held layers by 0.07 eV (3.3%), where the percentages are of those energies' mean size.", "method": "Plane-wave PAW DFT. rev-vdW-DF2 made the structures and vibrations, from starts that learned potentials proposed, and r²SCAN+rVV10, optB88-vdW and RPBE are single points on those structures. optB88-vdW is close kin to rev-vdW-DF2, so their agreement shows little, and RPBE has no dispersion, so it binds large fragments too weakly. A star marks what is adsorbed. Each fragment is alone in its cell on a clean face, where a film that grows is crowded and rough. Energies are electronic, with no zero-point energy unless they say so. The slab is Ru64, with its lowest 32 atoms held, in a cell of 1.02 nm² by 22.5 Å, with a dipole correction. Its k-mesh is 2×2 shifted for structures and 3×3 shifted for energies, which are extrapolated from a Gaussian smearing of 0.2 eV. Each energy had a search for lower electronic states. rev-vdW-DF2's also tested for a magnet, and the other methods have spin only where it found one. Free molecules and solids were relaxed in rev-vdW-DF2 too, in cells and meshes of their own, and each method has one cutoff for them and the slab. Atoms count as bonded within 1.22 times the sum of their covalent radii plus 0.1 Å, and hollows of different stacking aren't told apart. Wavenumbers are with the slab held still, so by the reduced mass the stretch of a bond to one of its atoms is too low, by up to about half where that atom is much the lighter.", "search": "The learned potential PET-MAD relaxed 32 starts, which were made by docking it at random sites. It then tried 16 changes to the lowest. Another learned potential relaxed 48 more starts. DFT relaxed 4 of the proposed structures.", "known_errors": ["Against 9 binding energies of H, O and small molecules on Ru, Rh and Ir, derived from measurements, the mean absolute error was 0.33 eV (29% of the mean size) in rev-vdW-DF2, 0.49 (43%) in r²SCAN+rVV10, 0.33 (29%) in optB88-vdW and 0.29 (25%) in RPBE. In rev-vdW-DF2, all of them were too strong. RPBE's error is mostly that of NH₃ and two alkanes, which it binds too weakly or not at all. In rev-vdW-DF2, 7 differences between them of over 0.2 eV (0.61 on average) were 25% off, and 100% had the right sign. So rev-vdW-DF2 missed our pass mark (0.2 eV and 25%, with differences under 50% off and 85% right in sign). Trends between faces are barely tested. No measured case had a halogen, a precursor or a large ligand, or was on Mo or a compound.", "In all 26 whole reactions that were checked against tabulated enthalpies (of metal halides, carbonyls and RuO₄), all four methods put the way from the gaseous precursor to the film too far uphill, by a mean 1.6 to 1.9 eV a molecule (47% to 57% of the mean size). Their spread doesn't show this error, and how it's shared among the steps is unknown.", "A random 75 early fragments were searched again, about three times as hard and from another seed. In rev-vdW-DF2 that found a state over 0.1 eV lower (3% of a mean formation energy) in 6 of them, by at most 0.8 eV. The larger ones among them had had about 50 to 65 starts on PET-MAD, where later ones have 112."], "first_starts_that_became_something_else_on_PET-MAD": {"Ru* + H*": 9}, "formation_energy_eV": {"reaction": "Ru(solid) + 0.5 H2(g) → RuH*", "rev-vdW-DF2": 0.96, "r²SCAN+rVV10": 0.88, "optB88-vdW": 0.93, "RPBE": 0.97, "range": "0.09 eV, 10% of their mean size (0.08 eV without RPBE)", "signs": "agree"}, "in_rev-vdW-DF2": {"bonded": "Ru to 3 Ru; H to 1 Ru", "bonds_to_the_slab_Å": {"Ru1–Ru(s)": [2.36, 2.36, 2.52], "H2–Ru(s)": [1.84]}, "own_bonds_Å": {"Ru1–H2": 1.75}, "bader_charge_e": -0.15, "bader_charges_e": {"Ru1": 0.07, "H2": -0.21}, "work_function_eV": {"clean": 5.3, "with_it": 4.93}, "d_band_centre_of_the_bonded_atoms_when_clean_eV": -1.46, "largest_move_of_a_slab_atom_Å": 0.16, "wavenumbers_cm-1": "110 120 200 363 893 1404", "poses_and_their_eV_above_it_on_the_structures_mesh": [["Ru to 3 Ru; H to 1 Ru", 0.0], ["Ru to 3 Ru; H to 1 Ru", 0.13], ["Ru to 3 Ru", 0.34], ["Ru to 3 Ru; H to 1 Ru", 0.38]], "structure_Å": "Ru1 0.00 0.00 1.77; H2 0.01 1.74 1.91; Ru(s) -1.48 -0.68 0.06; Ru(s) 1.48 -0.67 0.06; Ru(s) 0.01 1.87 0.08"}, "run_times": ["a search for a fragment's poses with the learned potential PET-MAD (66 atoms): 146 s on 16 vCPUs (AMD EPYC).", "relaxations with a learned potential, and not DFT (66 atoms): 4 s on one shared H100.", "rev-vdW-DF2 relaxation of a slab, 5 runs (64 to 66 atoms): 29 to 153 s each on 16 vCPUs (AMD EPYC).", "rev-vdW-DF2 single point on a slab, with a search for lower electronic states, 3 runs (64 to 66 atoms): 16 to 427 s each on 16 vCPUs (AMD EPYC).", "r²SCAN+rVV10 single point on a slab, with a search for lower electronic states, 2 runs (64 to 66 atoms): 130 to 180 s each on 16 vCPUs (AMD EPYC).", "optB88-vdW single point on a slab, with a search for lower electronic states, 2 runs (64 to 66 atoms): 32 to 66 s each on 16 vCPUs (AMD EPYC).", "RPBE single point on a slab, with a search for lower electronic states, 2 runs (64 to 66 atoms): 24 to 46 s each on 16 vCPUs (AMD EPYC).", "rev-vdW-DF2 force constants of an adsorbate by finite differences in the DFT code (66 atoms): 294 s on 16 vCPUs (AMD EPYC)."]}